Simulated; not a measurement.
{"step": "CH2CCHCCH2* → CH2CCCCH2* + H*", "face": "ScSi(010)", "about": "Part of a network of reactions for the thermal atomic layer deposition of ScSi on itself. The slab was cut from the crystal at rev-vdW-DF2's lattice (a = 3.975, b = 9.870, c = 3.658 Å), and is 7.6 Å thick, with its lowest 50% of atoms held and Sc and Si outermost. In rev-vdW-DF2 it had the lowest surface energy of 26 endings of 9 low-index faces that aren't polar, each in its smallest cell, at chemical potentials midway between those of the film's equilibria with its two neighbouring solids. In rev-vdW-DF2's tests of this slab with Cl, CO and an adatom, a finer k-mesh than the energies' moved an energy of adsorption by up to 0.01 eV (0.6%), a wider cell (where the site was the same) by 0.007 eV (0.3%), and more held layers by 0.02 eV (1.1%), where the percentages are of those energies' mean size. Its low work function can bring the program's warning of density in the vacuum, but 7.5 Å more vacuum moved the energies of HN(CH₃)₂, CH₃ and Br by at most 0.001 eV (0.1% of their binding).", "method": "Plane-wave PAW DFT in our DFT code. rev-vdW-DF2 made the structures and vibrations, from starts that learned potentials proposed, and r²SCAN+rVV10, optB88-vdW and RPBE are single points on those structures. optB88-vdW is close kin to rev-vdW-DF2, so their agreement shows little, and RPBE has no dispersion, so it binds large fragments too weakly. A star marks what is adsorbed. Each fragment is alone in its cell on a clean face, where a film that grows is crowded and rough. Energies are electronic, with no zero-point energy unless they say so. The slab is Sc32Si32, with its lowest 32 atoms held, in a cell of 1.16 nm² by 25 Å, with a dipole correction. Its k-mesh is 2×2 shifted for structures and 3×3 for energies, which are extrapolated from a Gaussian smearing of 0.2 eV. Each energy had a search for lower electronic states. rev-vdW-DF2's also tested for a magnet, and the other methods have spin only where it found one. Wavenumbers are with the slab held still, so by the reduced mass the stretch of a bond to one of its atoms is too low, by up to about half where that atom is much the lighter. Reactants and products are each at their lowest found, and apart, from runs that aren't among those timed here. Atoms count as bonded within 1.22 times the sum of their covalent radii plus 0.1 Å, and hollows of different stacking aren't told apart.", "search": "The learned potential PET-MAD began 18 scans and 40 guesses with the bonds half made, and refined the lowest, which it also tried at 24 other places. Another learned potential climbed from 32 copies of the lowest tops. DFT tried 4 of the lowest paths, and a lower one may exist. Moves between sites and conformers are taken to be faster than the step. One calculator jumped between all these structures, which is the likely cause of any warning on its trajectory's energy.", "known_errors": ["Against 15 barriers of small molecules on Ru, Rh, Ir and NiAl, derived from measurements (three are those of functionals that match molecular beams, one of them RPBE), the mean absolute error was 0.41 eV (46% of the mean size) in rev-vdW-DF2, 0.50 (55%) in r²SCAN+rVV10, 0.35 (39%) in optB88-vdW and 0.16 (18%) in RPBE. On average rev-vdW-DF2 put the 7 from the gas 0.56 eV (77%) too low, the 5 splittings on the surface 0.29 eV (31%) too low and the 3 recombinations 0.28 eV (22%) too high. In rev-vdW-DF2, 29 differences between them of over 0.2 eV (0.87 on average) were 58% off, and 86% had the right sign. So rev-vdW-DF2 missed our pass mark (0.2 eV and 25%, with differences under 50% off and 85% right in sign). RPBE met it. Trends between faces are barely tested. No measured case had a halogen, a precursor or a large ligand, or was on Mo or a silicide.", "A random 162 steps were searched again on PET-MAD alone, about three times as hard and from another seed. In rev-vdW-DF2 its top was over 0.1 eV lower (about 14% of a typical barrier) in 24, and that much higher in 11. Only 10 of the lower ones were converged saddles that lead to the products, and those were at most 0.5 eV lower.", "As a test of the program alone, VASP made r²SCAN+rVV10 single points on the same structures for 1099 steps of smaller fragments without spin. Its barriers differed from our DFT code's by a mean 0.004 eV (0.6% of their mean size), and by at most 0.03."], "outcome": "The top is a saddle that was converged on DFT's forces, with a negative curvature along its mode. DFT relaxations from its two sides gave the structures before and after it. Those could stop at 0.05 eV/Å, so either may be a shelf and no true minimum.", "top_above_the_reactants_eV": {"rev-vdW-DF2": 1.33, "r²SCAN+rVV10": 1.39, "optB88-vdW": 1.26, "RPBE": 1.19, "range": "0.20 eV, 15% of their mean size (0.13 eV without RPBE)"}, "reaction_energy_eV": {"rev-vdW-DF2": 0.12, "r²SCAN+rVV10": 0.1, "optB88-vdW": -0.02, "RPBE": -0.12, "range": "0.24 eV, of values near zero (0.14 eV without RPBE)", "signs": "differ, but only by RPBE's"}, "rates": {"about": "By transition-state theory, at kT/h over the highest in free energy of the top and the two sides, with no tunnelling, diffusion or count of equivalent paths. Where two fragments meet, a constant is per site, and is to be multiplied by both coverages. The adsorbate's atoms vibrate harmonically on a rigid slab, with imaginary modes and those under 50 cm⁻¹ raised to that, which understates the entropy of what is loosely bound.", "°C": [200, 300, 400], "forward": {"rev-vdW-DF2_zero_point_change_to_the_top_eV": -0.07, "rev-vdW-DF2_prefactor_over_the_top_at_300_°C_per_s": "1.5e+13", "log10_rate_constant_per_s": {"rev-vdW-DF2": [-0.2, 2.2, 3.8], "r²SCAN+rVV10": [-0.9, 1.6, 3.4], "optB88-vdW": [0.5, 2.8, 4.4], "RPBE": [1.2, 3.3, 4.8], "range": [2.1, 1.7, 1.4], "range_without_RPBE": [1.4, 1.2, 1.0]}}, "backward": {"rev-vdW-DF2_zero_point_change_to_the_top_eV": -0.02, "rev-vdW-DF2_prefactor_over_the_top_at_300_°C_per_s": "5.6e+12", "log10_rate_constant_per_s": {"rev-vdW-DF2": [0.1, 2.3, 3.9], "r²SCAN+rVV10": [-0.9, 1.5, 3.2], "optB88-vdW": [-0.7, 1.7, 3.3], "RPBE": [-1.1, 1.4, 3.1], "range": [1.2, 0.9, 0.8], "range_without_RPBE": [1.0, 0.8, 0.7]}}}, "in_rev-vdW-DF2": {"apart": {"CH2CCHCCH2*": "C to 2 Sc (×3); C to 2 Sc and 1 Si (×2)", "CH2CCCCH2*": "C to 1 Sc (×2); C to 2 Sc (×2); C to 4 Sc and 1 Si", "H*": "H to 2 Sc"}, "along_the_path": {"before": {"eV_against_the_top_on_the_structures_mesh": -0.92, "parting_C5–H6_Å": 1.11, "bonded": "C to 1 Sc (×2); C to 2 Sc (×2)"}, "top": {"eV_against_the_top_on_the_structures_mesh": 0.0, "parting_C5–H6_Å": 1.57, "bonded": "C to 1 Sc (×2); C to 2 Sc (×2); C to 2 Sc and 1 Si; H to 2 Sc"}, "after": {"eV_against_the_top_on_the_structures_mesh": -0.64, "parting_C5–H6_Å": 2.63, "bonded": "C to 1 Sc (×2); C to 2 Sc (×2); C to 2 Sc and 1 Si; H to 2 Sc and 1 Si"}}, "at_the_top": {"bonds_to_the_slab_Å": {"C1–Sc(s)": [2.58], "C4–Sc(s)": [2.29, 2.45], "C5–Si(s)": [1.99], "C5–Sc(s)": [2.52, 2.65], "H6–Sc(s)": [2.08, 2.15], "C7–Sc(s)": [2.33, 2.43], "C8–Sc(s)": [2.64]}, "own_bonds_Å": {"C1–C4": 1.37, "C4–C5": 1.46, "C5–C7": 1.46, "C7–C8": 1.38}, "bader_charge_e": -2.36, "bader_charges_e": {"C1": -0.22, "C4": -0.45, "C5": -0.75, "C7": -0.46, "C8": -0.2}, "work_function_eV": {"clean": 2.93, "with_it": 3.51}, "d_band_centre_of_the_bonded_atoms_when_clean_eV": 1.38, "largest_move_of_a_slab_atom_Å": 0.38, "wavenumbers_cm-1": "938i 107 157 167 177 209 225 309 337 380 508 583 662 712 785 798 808 825 1019 1059 1096 1193 1331 1364 1463 1482 2950 2960 3033 3056", "structure_Å": "C1 0.00 0.00 2.53; H2 0.86 -0.62 2.82; H3 -0.15 0.93 3.10; C4 -0.91 -0.48 1.62; C5 -2.08 0.27 1.17; H6 -3.09 -0.93 1.07; C7 -2.79 1.42 1.69; C8 -3.82 1.24 2.59; H9 -3.97 0.29 3.13; H10 -4.43 2.08 2.93; Sc(s) 0.84 0.33 0.11; Sc(s) -1.55 -2.13 0.15; Si(s) -1.76 0.43 -0.79; Sc(s) -4.37 0.42 0.14; Sc(s) -2.09 3.00 0.14"}}, "run_times": ["a search for a fragment's poses with the learned potential PET-MAD (74 atoms): 633 s on 16 vCPUs (AMD EPYC).", "a search for a step's saddles with the learned potential PET-MAD (74 atoms): 923 s on 16 vCPUs (AMD EPYC).", "rev-vdW-DF2 search for a saddle and its ends in our DFT code, with the learned potential PET-MAD choosing the steps, 2 runs (74 atoms): 489 to 772 s each on 16 vCPUs (AMD EPYC, Intel Xeon).", "rev-vdW-DF2 relaxation of a slab in our DFT code (64 atoms): 66 s on 16 vCPUs (Intel Xeon).", "rev-vdW-DF2 single point on a slab in our DFT code, with a search for lower electronic states, 3 runs (64 to 74 atoms): 26 to 589 s each on 16 vCPUs (AMD EPYC, Intel Xeon).", "r²SCAN+rVV10 single point on a slab in our DFT code, with a search for lower electronic states, 2 runs (64 to 74 atoms): 99 to 149 s each on 16 vCPUs (AMD EPYC).", "optB88-vdW single point on a slab in our DFT code, with a search for lower electronic states, 2 runs (64 to 74 atoms): 34 to 135 s each on 16 vCPUs (AMD EPYC, Intel Xeon).", "RPBE single point on a slab in our DFT code, with a search for lower electronic states, 2 runs (64 to 74 atoms): 48 to 69 s each on 16 vCPUs (Intel Xeon).", "searches for saddles and their ends with a learned potential, and not DFT (74 atoms): 21 s on one shared H100.", "rev-vdW-DF2 force constants of an adsorbate by finite differences in our DFT code, 2 runs (74 atoms): 340 to 375 s each on 16 vCPUs (AMD EPYC)."]}